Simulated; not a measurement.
{"material": "P4₁2₁2 Ti₅Si₄(001) on Pm-3m RuAl(100)", "family": "joints between two conductors", "design": {"substrate": "RuAl", "film": "Ti5Si4", "fit": 1}, "method": "One abrupt interface between two stoichiometric slabs in vacuum, at 0 K, with the film strained to the substrate. Indices are on the axes of each space group's standard setting. Each crystal was relaxed beforehand in r²SCAN+rVV10 in VASP. The learned potential PET-MAD ranked its faces and endings, and with D3 chose the arrangement, and but for magnetic metals and some other magnets set the film's thinning and inner displacements and each slab's far face, which DFT holds as they are. r²SCAN+rVV10 in our DFT code (PAW, 480 eV, dipole correction) relaxed up to 6 Å on each side of the interface, and the same atoms of each slab alone, for up to three pairs of endings. The values are those of the pair with the highest work of separation less the cost of its two cuts, which is the potential's less what the bare slabs gain in DFT.", "check_against_measurements": {"summary": "The works were compared with published values for 30 pairs. The 6 pairs of solid elements, whose values rest on estimated surface energies, were 0.27 J/m² off (root mean square), but the 24 of a metal on a carbide, nitride or boride, mostly measured as liquid drops and then raised by 28% (the median by which the solid metals' calculated surface energies exceed their liquids' measured surface tensions), were 1.3 J/m² too high on average, and their differences hardly beat predicting none (1.15 against 1.26 J/m²). The work functions of 41 faces, nearly all of elements, were 0.31 eV off, and 0.11 eV too low on average. Works between other compounds, and the distance, are unchecked. About a fifth of the library was added after this comparison: most of its magnets, ordered alloys and semimetals, every crystal of over 24 atoms, and those with Pr, Nd or a noble gas.", "properties": {"work of separation": {"bar": "missed, with an error in a change of 1.18 J/m², against a bar of 0.45 and 1.44 for predicting no change", "least_change_taken_as_resolved": "1.45 J/m²"}, "contact potential": {"bar": "missed, with an error in a change of 0.41 eV, against a bar of 0.30 and 0.82 for predicting no change", "least_change_taken_as_resolved": "0.45 eV"}}}, "warnings": ["Only those faces of Ti₅Si₄ that have small cells were tried, so it may have one of lower energy.", "Nothing tests how far the two crystals would react in time, or whether this interface could be grown. Other faces, endings or oxygen contents can give very different values."], "caution": "Some of these results are doubtful; see the notes after them.", "substrate": {"formula": "RuAl", "space_group": "Pm-3m", "lattice_lengths_A": [2.979, 2.979, 2.979], "face": "(100)", "cells_in_the_ending": 1, "outer_planes_before_relaxing": "Ru, Al at 1.5 Å, Ru at 3.0 Å", "on_the_relaxed_bare_face": "each element's outermost atom lies at a depth of 0.0 Å for Ru and 1.4 Å for Al", "bare_work_function_eV": 4.43}, "film": {"formula": "Ti5Si4", "space_group": "P4_12_12", "lattice_lengths_A": [6.679, 6.679, 12.144], "face": "(001)", "cells_in_the_ending": 1, "outer_planes_before_relaxing": "Ti, Ti at 0.4 Å, Si₂ at 0.9 Å, Ti₂ at 1.5 Å", "on_the_relaxed_bare_face": "each element's outermost atom lies at a depth of 0.0 Å for Ti and 0.4 Å for Si", "note": "The lattice lengths are the unstrained crystal's, and the bare levels the strained film's.", "bare_work_function_eV": 3.59}, "fit": "1 cell of Ti₅Si₄(001) on 5 of RuAl(100), with [010] along [012], in 44.4 Å² and 76 atoms; the film is strained by −0.3% and −0.3% in the plane and +0.2% along its normal", "values": {"work_of_separation_J_per_m2": 6.23, "shortest_distance_across_A": 2.39, "contact_potential_eV": -0.84}, "standard_errors": {"work_of_separation_J_per_m2": 0.06, "contact_potential_eV": 0.41, "shortest_distance_across_A": 0.06}, "definitions": {"work_of_separation_J_per_m2": "The energy to part the interface into two relaxed slabs, with the film still strained.", "shortest_distance_across_A": "The shortest distance between an atom of the substrate and one of the film.", "contact_potential_eV": "The film's work function less the substrate's, on the bare faces that join.", "standard_errors": "Rough allowances for tied endings, a field in a slab, charge in r²SCAN's bands or a semimetal's gap on the k-mesh. They aren't statistical, and leave out the method's own error."}, "search": ["the learned potential PET-MAD, with D3's dispersion, relaxed 96 placings of 6 pairs of endings, and has a work of separation of 6.60 J/m² for this one", "RuAl ends, before relaxing and in one cell of its face, in Ru, Al at 1.5 Å, Ru at 3.0 Å", "Ti₅Si₄ ends, before relaxing and in one cell of its face, in Ti, Ti at 0.4 Å, Si₂ at 0.9 Å, Ti₂ at 1.5 Å", "Ti₅Si₄ is chiral, and the search may have laid it in either hand"], "other_endings": ["in the same DFT with Ti₅Si₄ ending in Si, Ti at 0.4 Å, Ti at 0.8 Å, Ti at 1.2 Å (the cut goes through a plane of Si₂, and leaves it partly filled, with Si), which ranks 0.08 J/m² behind: contact potential −0.41 eV and work of separation 6.29 J/m², with a bare work function of 4.02 eV for Ti₅Si₄ and Si–Ru nearest across (its joined cell's furthest atom, of Si, moved 1.46 Å; less sure, for a rearranged joined cell)", "in the same DFT with Ti₅Si₄ ending in Ti, Si₂ at 0.5 Å, Ti₂ at 1.1 Å, Si₂ at 1.8 Å, which ranks 0.11 J/m² behind: contact potential −0.03 eV and work of separation 6.11 J/m², with a bare work function of 4.41 eV for Ti₅Si₄ and Si–Ru nearest across (its joined cell's furthest atom, of Si, moved 1.56 Å; less sure, for a rearranged joined cell)", "another pair of endings ties with the first, in this ranking or in the potential's alone, so its values could have come first"], "bonding": "shortest distance across 2.39 Å (Si–Ru, the film's atom first); contacts within 1.17 times their covalent radii and 0.7 Å of both atoms' shortest: Si–Ru 20.3 per nm² at 2.39–2.75 Å, Ti–Ru 29.3 per nm² at 2.41–2.90 Å, Ti–Al 4.5 per nm² at 2.85–3.04 Å", "structure": {"cell_A": [[2.979, 5.957, 0.0], [-5.957, 2.979, 0.0], [0.0, 0.0, 35.84]], "symbols": "Al Ru Al Ru Al Ru Al Ru Al Ru Al Ru Al Ru Al Ru Al Ru Al Ru Al Ru Al Ru Al Ru Al Ru Al Ru Al Ru Al Ru Al Ru Al Ru Al Ru Ti Si Si Ti Ti Si Si Ti Ti Ti Si Si Ti Ti Si Si Ti Ti Ti Si Si Ti Ti Si Si Ti Ti Ti Si Si Ti Ti Si Si Ti Ti", "substrate_atoms": 40, "positions_from_the_learned_potential_A": [[-1.49, 4.47, 6.58], [-2.98, 2.98, 7.85], [-1.49, 4.47, 9.41], [-2.98, 2.98, 10.85], [-1.48, 4.47, 12.34], [-2.97, 2.98, 13.82], [-1.47, 4.47, 15.28], [-2.93, 2.95, 16.83], [-1.49, 7.45, 6.58], [-2.98, 5.96, 7.85], [-1.49, 7.45, 9.41], [-2.98, 5.96, 10.85], [-1.49, 7.45, 12.34], [-2.98, 5.95, 13.82], [-1.49, 7.44, 15.22], [-3.02, 5.93, 16.83], [-4.47, 4.47, 6.58], [-2.98, 8.93, 7.85], [-4.47, 4.47, 9.41], [-2.98, 8.94, 10.85], [-4.47, 4.47, 12.33], [2.97, 5.96, 13.81], [-4.46, 4.47, 15.22], [-0.04, 0.06, 16.74], [1.49, 4.47, 6.58], [0.0, 2.98, 7.85], [1.49, 4.47, 9.41], [0.0, 2.98, 10.85], [1.49, 4.46, 12.33], [-0.0, 2.98, 13.84], [1.47, 4.45, 15.24], [0.02, 2.94, 16.96], [-1.49, 1.49, 6.58], [0.0, 5.96, 7.85], [-1.49, 1.49, 9.41], [0.0, 5.96, 10.85], [-1.49, 1.49, 12.33], [0.0, 5.95, 13.83], [-1.5, 1.51, 15.25], [0.0, 5.97, 16.83], [-4.98, 4.54, 29.17], [-2.52, 5.39, 29.26], [-1.45, 0.76, 28.88], [-2.03, 3.1, 28.41], [-3.47, 7.51, 28.35], [0.37, 3.45, 27.69], [-4.33, 2.7, 27.62], [-0.52, 6.05, 27.35], [-3.44, 5.07, 26.84], [-0.34, 1.14, 26.39], [-1.3, 3.82, 26.07], [-2.47, 7.4, 25.94], [1.13, 4.05, 25.33], [-3.32, 2.61, 25.28], [0.76, 6.45, 24.75], [-4.55, 4.69, 24.57], [-1.89, 5.57, 24.2], [-0.92, 2.65, 23.81], [-2.93, 8.68, 23.42], [0.41, 4.79, 23.04], [-3.27, 3.58, 22.91], [0.12, 7.19, 22.35], [-4.45, 5.69, 22.18], [-2.28, 6.86, 21.81], [-0.58, 1.45, 21.4], [-1.4, 4.21, 21.33], [1.54, 5.09, 20.67], [-4.38, 3.21, 20.48], [-0.66, 6.39, 20.04], [0.29, 2.94, 19.73], [-3.16, 5.85, 19.69], [-1.57, 1.37, 18.63], [-4.44, 4.33, 18.03], [1.53, 4.57, 18.04], [-1.42, 4.43, 18.31], [-1.61, 7.56, 18.07]], "relaxed_positions_A": [[-1.49, 4.47, 6.58], [-2.98, 2.98, 7.85], [-1.49, 4.47, 9.41], [-2.98, 2.98, 10.85], [-1.48, 4.47, 12.34], [-2.97, 2.98, 13.83], [-1.46, 4.46, 15.32], [-2.92, 2.95, 16.85], [-1.49, 7.45, 6.58], [-2.98, 5.96, 7.85], [-1.49, 7.45, 9.41], [-2.98, 5.96, 10.85], [-1.48, 7.44, 12.34], [-2.97, 5.95, 13.84], [-1.49, 7.44, 15.26], [-3.01, 5.93, 16.87], [-4.47, 4.47, 6.58], [-2.98, 8.93, 7.85], [-4.47, 4.47, 9.41], [-2.98, 8.94, 10.85], [-4.47, 4.47, 12.34], [2.98, 5.95, 13.83], [-4.45, 4.47, 15.25], [-0.04, 0.07, 16.76], [1.49, 4.47, 6.58], [0.0, 2.98, 7.85], [1.49, 4.47, 9.41], [0.0, 2.98, 10.85], [1.49, 4.46, 12.35], [-0.0, 2.97, 13.86], [1.47, 4.44, 15.28], [0.03, 2.94, 17.03], [-1.49, 1.49, 6.58], [0.0, 5.96, 7.85], [-1.49, 1.49, 9.41], [0.0, 5.96, 10.85], [-1.49, 1.49, 12.34], [0.0, 5.95, 13.85], [-1.5, 1.52, 15.28], [-0.0, 5.98, 16.88], [-4.98, 4.55, 29.24], [-2.53, 5.4, 29.33], [-1.46, 0.78, 28.95], [-2.03, 3.11, 28.49], [-3.47, 7.52, 28.42], [0.37, 3.47, 27.77], [-4.33, 2.71, 27.7], [-0.52, 6.07, 27.43], [-3.44, 5.09, 26.91], [-0.34, 1.15, 26.47], [-1.3, 3.83, 26.14], [-2.47, 7.41, 26.01], [1.13, 4.07, 25.41], [-3.32, 2.62, 25.36], [0.75, 6.46, 24.83], [-4.56, 4.7, 24.64], [-1.89, 5.58, 24.28], [-0.92, 2.66, 23.89], [-2.93, 8.69, 23.49], [0.41, 4.82, 23.1], [-3.29, 3.6, 22.98], [0.12, 7.21, 22.4], [-4.46, 5.71, 22.25], [-2.28, 6.87, 21.88], [-0.57, 1.45, 21.46], [-1.41, 4.25, 21.4], [1.53, 5.1, 20.73], [-4.37, 3.2, 20.56], [-0.68, 6.4, 20.1], [0.26, 2.97, 19.77], [-3.18, 5.85, 19.76], [-1.57, 1.33, 18.68], [-4.43, 4.32, 18.09], [1.53, 4.59, 18.1], [-1.47, 4.45, 18.36], [-1.64, 7.55, 18.1]], "largest_force_eV_per_A": 0.023}, "notes_on_the_results": {"warnings": ["The joined cell has rearranged, moving an atom of Si in Ti₅Si₄ by 1.9 Å, and another search could end elsewhere."]}, "run_times": ["structure search with the learned potential PET-MAD and D3 (76 atoms): 270 s on 16 vCPUs (AMD EPYC).", "r²SCAN+rVV10 relaxation of a slab in our DFT code, 7 runs (36 to 76 atoms): 45 to 209 s each on 16 vCPUs (AMD EPYC).", "r²SCAN+rVV10 single point of a slab in our DFT code, 7 runs (36 to 76 atoms): 24 to 174 s each on 16 vCPUs (AMD EPYC, Intel Xeon)."]}